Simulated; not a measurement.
{"formula": "BaAuGe", "space_group": "P6_3/mmc", "property": "relaxed structure and formation energy", "method": {"name": "r²SCAN", "program": "our DFT code", "known_error": "On alloys and other crystals with few anions or none in our tests, it missed measured formation enthalpies by 0.05 eV per atom and volumes by 1.5% on average. Its competing phases and elements may have used any of our builds. Put on one zero, their energies agreed within 0.13 meV per atom in nine of ten, but about one magnetic run in fifty ended in another state."}, "notes": ["A learned potential took the relaxation's first steps, and DFT finished it. No distortion of lower symmetry was looked for, except any that an order of spins or orbitals brings, so the crystal may be unstable against one.", "The values with spin–orbit coupling rest on a further run, with no atom moved and the spins started along c. All the others leave it out. In our tests on six compounds, our DFT code and VASP differed by 0.01 eV per atom on average in the coupling's effect on the formation energy.", "The hull is built from a list of measured and predicted phases of these elements, in the same method. Most of those were relaxed by a learned potential and then loosely by DFT, which in a few left the potential's cell as it was.", "In our tests the cohesive energies of 22 transition metals missed by 0.4 eV per atom on average, and a compound carries its elements' errors in proportion.", "The states at the Fermi level are averaged over about 0.1 eV.", "The formation energy is relative to bcc Ba, fcc Au and diamond Ge."], "caution": "Some of these results are doubtful; see the notes after them.", "structure": {"cell": {"a": 4.463, "c": 9.82}, "sites": [["Ba", "2a", 0, 0, 0], ["Au", "2c", "1/3", "2/3", 0.25], ["Ge", "2d", "1/3", "2/3", 0.75]], "relaxed_in": "r²SCAN", "before_relaxation": {"source": "a calculated one from the Alexandria database", "space_group": "P6_3/mmc", "cell": {"a": 4.523, "c": 9.873}, "sites": [["Ba", "2a", 0, 0, 0], ["Au", "2c", "1/3", "2/3", 0.25], ["Ge", "2d", "1/3", "2/3", 0.75]]}}, "values": {"formation_energy_eV_per_atom": -0.725, "energy_above_hull_meV_per_atom": 35, "cohesive_energy_eV_per_atom": 3.84, "band_gap_eV": 0.0, "states_at_fermi_level_per_eV_per_atom": 0.77, "unenhanced_sommerfeld_coefficient_mJ_per_K2_per_mol_of_atoms": 1.82, "density_g_per_cm3": 7.98, "volume_Å3_per_atom": 28.24, "magnetic_order": "ferromagnetic", "kind_of_order_is_decided_in_this_method": false, "net_moment_μB_per_formula_unit": 0.15, "formation_energy_with_spin_orbit_eV_per_atom": -0.735, "band_gap_with_spin_orbit_eV": 0.0, "states_at_fermi_level_with_spin_orbit_per_eV_per_atom": 0.77, "dimensions_of_bonding": 3, "is_polar": false, "nearest_neighbours_Å": {"Au–Ge": 2.58, "Ba–Au": 3.56}, "neighbours": {"Ba": "6 Au at 3.56 Å and 6 Ge at 3.56 Å", "Au": "3 Ge at 2.58 Å and 6 Ba at 3.56 Å", "Ge": "3 Au at 2.58 Å and 6 Ba at 3.56 Å"}, "lowest_mixture_of_other_formulas": [{"formula": "Ba2AuGe3", "space_group": "Fmmm", "share_of_atoms": 0.667, "formation_energy_eV_per_atom": -0.731, "structure_is_from": "OQMD"}, {"formula": "BaAu2", "space_group": "P6/mmm", "share_of_atoms": 0.333, "formation_energy_eV_per_atom": -0.816, "structure_is_from": "the Materials Project"}], "energy_above_that_mixture_meV_per_atom": 35}, "notes_on_the_results": {"notes": ["Another structure of this formula, one built by analogy with a form of BaAuSi, in space group P-6m2, lies 4 meV per atom above the crystal, which counts as a tie, and has nearly the same volume.", "The magnetic order is undecided, since the lowest states are too close to rank with confidence. DFT often gives a metal weak moments that the real one lacks, so this one's may not be real."]}, "run_times": {"relaxation_and_ground_state": ["The learned potential PET-MAD, first guess at the structure, which DFT may not use (6 atoms): 11 s on 4 vCPUs (Intel Xeon).", "Our DFT code, r²SCAN single point, 9 runs (6 atoms): from 9 s (324 k-points, light settings) to 24 s (324 k-points, spin-polarised, light settings) on 4 vCPUs (Intel Xeon), summing to 2.4 min.", "Our DFT code, r²SCAN single point, 3 runs (12 atoms, spin-polarised, light settings): from 10 s (162 k-points) to 36 s (200 k-points) on 16 vCPUs (Intel Xeon), summing to 82 s.", "Our DFT code, r²SCAN relaxation, 4 runs (6 atoms): from 4 s (605 k-points, 4 steps) to 19 s (605 k-points, spin-polarised, 4 steps) on 16 vCPUs, summing to 35 s.", "Our DFT code, r²SCAN relaxation (6 atoms, 324 k-points, 5 steps): 20 s on 4 vCPUs (Intel Xeon).", "Our DFT code, r²SCAN single point with band energies (6 atoms, 605 k-points, bands at 128 k-points, spin-polarised): 24 s on 16 vCPUs (Intel Xeon).", "Our DFT code, r²SCAN single point with density of states (6 atoms, 147 k-points, 1,176-point k-mesh for the density of states, spin-polarised): 29 s on 4 vCPUs (Intel Xeon).", "Our DFT code, r²SCAN+SOC single point with density of states (6 atoms, 147 k-points, 1,176-point k-mesh for the density of states): 30 s on 16 vCPUs (Intel Xeon).", "Together these used 59 vCPU-minutes."]}}